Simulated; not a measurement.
{"formula": "YMn2S4", "space_group": "P-1", "property": "electric field gradients and quadrupole couplings", "method": {"name": "r²SCAN", "program": "dft", "known_error": "In our tests on 74 crystals, none a known magnet or with a U, 83 quadrupole couplings lay typically 10% from the measured ones, but small ones can be far off, and in four salts with nearly degenerate d orbitals Fe's Mössbauer splittings were mostly 1.6 to 3 times too large."}, "notes": ["The gradients are for atoms at rest. Vzz is the tensor's principal value of largest size. A coupling is the size of eQVzz/h, for the isotope's tabulated quadrupole moment Q (Stone, IAEA, INDC(NDS)-0833, 2021). A site's number counts its element's sites in the structure's order.", "The gradients are those of the magnetic state, whose order, uneven filling of the orbitals or slight distortion can give a site a gradient or an asymmetry that the structure's symmetry forbids. Where it makes a site's atoms differ, the largest is given. An NQR line leaves out the hyperfine field of that order, which would split it.", "The remaining notes are on the crystal's structure and ground state.", "r²SCAN can choose the wrong magnetic order, or give one to a crystal that really has none."], "caution": "Some of these results are doubtful; see the notes after them.", "values": {"sites": {"Y1": {"Vzz_1e21_V_per_m2": -3.3, "asymmetry": 0.51}, "Y2": {"Vzz_1e21_V_per_m2": -3.04, "asymmetry": 0.62}, "Y3": {"Vzz_1e21_V_per_m2": -3.18, "asymmetry": 0.6}, "Mn1": {"Vzz_1e21_V_per_m2": -1.24, "asymmetry": 0.76, "Vzz_axis": "at 33° to its shortest bond (to S)", "isotope": "55Mn", "quadrupole_coupling_size_MHz": 9.92, "highest_NQR_line_MHz": 2.73}, "Mn2": {"Vzz_1e21_V_per_m2": -1.11, "asymmetry": 0.6, "Vzz_axis": "at 42° to its shortest bond (to S)", "isotope": "55Mn", "quadrupole_coupling_size_MHz": 8.88, "highest_NQR_line_MHz": 2.51}, "Mn3": {"Vzz_1e21_V_per_m2": -1.88, "asymmetry": 0.83, "Vzz_axis": "at 83° to its shortest bond (to S)", "isotope": "55Mn", "quadrupole_coupling_size_MHz": 15.0, "highest_NQR_line_MHz": 4.08}, "Mn4": {"Vzz_1e21_V_per_m2": -1.93, "asymmetry": 0.91, "Vzz_axis": "at 84° to its shortest bond (to S)", "isotope": "55Mn", "quadrupole_coupling_size_MHz": 15.4, "highest_NQR_line_MHz": 4.14}, "S1": {"Vzz_1e21_V_per_m2": 7.67, "asymmetry": 0.61, "isotope": "33S", "quadrupole_coupling_size_MHz": 12.9, "highest_NQR_line_MHz": 6.82}, "S2": {"Vzz_1e21_V_per_m2": 7.88, "asymmetry": 0.57, "isotope": "33S", "quadrupole_coupling_size_MHz": 13.2, "highest_NQR_line_MHz": 6.96}, "S3": {"Vzz_1e21_V_per_m2": 7.41, "asymmetry": 0.96, "isotope": "33S", "quadrupole_coupling_size_MHz": 12.4, "highest_NQR_line_MHz": 7.11}, "S4": {"Vzz_1e21_V_per_m2": -6.58, "asymmetry": 0.92, "isotope": "33S", "quadrupole_coupling_size_MHz": 11.0, "highest_NQR_line_MHz": 6.25}, "S5": {"Vzz_1e21_V_per_m2": -6.62, "asymmetry": 0.92, "isotope": "33S", "quadrupole_coupling_size_MHz": 11.1, "highest_NQR_line_MHz": 6.28}, "S6": {"Vzz_1e21_V_per_m2": 7.64, "asymmetry": 0.93, "isotope": "33S", "quadrupole_coupling_size_MHz": 12.8, "highest_NQR_line_MHz": 7.28}, "S7": {"Vzz_1e21_V_per_m2": 8.09, "asymmetry": 0.57, "isotope": "33S", "quadrupole_coupling_size_MHz": 13.6, "highest_NQR_line_MHz": 7.14}, "S8": {"Vzz_1e21_V_per_m2": 6.85, "asymmetry": 0.67, "isotope": "33S", "quadrupole_coupling_size_MHz": 11.5, "highest_NQR_line_MHz": 6.16}}}, "structure": {"cell": {"a": 7.371, "b": 7.604, "c": 12.951, "alpha": 87.54, "beta": 73.65, "gamma": 61.4}, "sites": [["Y", "1a", 0, 0, 0], ["Y", "1g", 0, 0.5, 0.5], ["Y", "2i", 0.4996, 0.249, 0.2499], ["Mn", "2i", 0.0005, 0.2506, 0.2493], ["Mn", "2i", 0.0001, 0.7491, 0.2513], ["Mn", "2i", 0.3711, 0.8142, 0.436], ["Mn", "2i", 0.3727, 0.3135, 0.9354], ["S", "2i", 0.216, 0.1421, 0.3727], ["S", "2i", 0.2183, 0.6424, 0.8724], ["S", "2i", 0.2223, 0.8743, 0.6316], ["S", "2i", 0.2231, 0.3722, 0.1308], ["S", "2i", 0.2374, 0.3657, 0.6386], ["S", "2i", 0.2367, 0.8671, 0.1392], ["S", "2i", 0.2435, 0.1279, 0.8585], ["S", "2i", 0.245, 0.626, 0.3578]], "relaxed_in": "r²SCAN", "starting_structure": "a calculated one from the Materials Project"}, "ground_state": {"method": "r²SCAN", "program": "dft", "energy_above_hull_meV_per_atom": 76, "magnetic_order": "antiferromagnetic"}, "notes_on_the_results": {"notes": ["By Löwdin's projections, Mn1's d orbitals hold 5.30 electrons, and dxy + dx²−y² − (dxz + dyz)/2 − dz² is +0.06, with z along the axis of Vzz; Mn3's d orbitals hold 5.33 electrons, and dxy + dx²−y² − (dxz + dyz)/2 − dz² is −0.03, with z along the axis of Vzz; Mn4's d orbitals hold 5.32 electrons, and dxy + dx²−y² − (dxz + dyz)/2 − dz² is −0.03, with z along the axis of Vzz. These counts move charge from anions to cations, so they compare only between sites with like neighbours, and to about 0.03 electron. A positive imbalance makes Vzz more positive, but uneven p orbitals, which aren't counted, often outweigh it.", "Where the asymmetry is near 1, Vzz's sign and axis say little.", "The remaining notes are on the crystal's structure and ground state.", "The crystal's structure is within 0.1 Å of space group C2/c.", "The crystal's relaxation began in space group Imma with 14 atoms in the primitive cell, and didn't keep that symmetry.", "Another structure of this formula, one from the Materials Project in space group Imma, lies 9 meV per atom below the crystal.", "Against the structure on which the magnetic orders were first compared, the lowest one's relaxation strains the crystal by up to 3.8% and shifts atoms by up to 0.13 Å.", "Without a U, the gap in r²SCAN of a compound with moments on an open d shell can be several times too narrow."]}, "run_times": {"this_property": ["r²SCAN single point with electric field gradients (56 atoms, 40 k-points, spin-polarised): 7.2 min on 16 vCPUs (Intel Xeon).", "r²SCAN single point (56 atoms, 40 k-points, spin-polarised): 3.3 min on 16 vCPUs (AMD EPYC).", "Together these used 2.8 vCPU-hours."]}}